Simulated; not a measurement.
{"formula": "NaCd2Zn2P3", "space_group": "R-3m", "property": "spin–orbit splittings at the band edges", "method": {"name": "r²SCAN with spin–orbit coupling", "program": "dft", "known_error": "In our tests on 11 semiconductors with no atom heavier than tellurium, r²SCAN's split-off energies were typically 5% under the measured ones (in Carrier and Wei, arXiv:cond-mat/0403409), while its gaps are usually too narrow, and its spin splittings have had only one test against measurement (Sakano et al., arXiv:1205.3005)."}, "notes": ["The bands, and so the gap, were made self-consistent with spin–orbit coupling, with no atom moved.", "The crystal has an inversion, which with time reversal keeps every level twofold, so no band's spins are split.", "Coordinates of k are in the reciprocal axes of the conventional cell."], "structure": {"cell": {"a": 4.065, "c": 35.03}, "sites": [["Na", "3a", 0, 0, 0], ["Cd", "6c", 0, 0, 0.2023], ["Zn", "6c", 0, 0, 0.396], ["P", "3b", 0, 0, 0.5], ["P", "6c", 0, 0, 0.2765]], "relaxed_in": "r²SCAN", "starting_structure": "a calculated one, made by putting other elements into a structure from the Materials Project or the Crystallography Open Database and relaxing it with the learned potential PET-OMat"}, "values": {"r²SCAN_gap_without_the_coupling_eV": 0.71, "r²SCAN_gap_with_the_coupling_eV": 0.69, "valence_top_at": "Γ", "conduction_bottom_at": "zone-boundary point k = (0.5, 0, 0.5)", "valence_spin_splitting_meV": 0, "valence_spin_splitting_coefficient_α_eV_Å": 0, "conduction_spin_splitting_meV": 0, "conduction_spin_splitting_coefficient_α_eV_Å": 0}, "ground_state": {"method": "r²SCAN", "program": "dft", "energy_above_hull_meV_per_atom": 0, "magnetic_order": "none"}, "notes_on_the_results": {"notes": ["Without the coupling, neither edge is a threefold level that lies clear of the other bands, so no split-off energy is given.", "The remaining notes are on the crystal's structure and ground state.", "At its size, the gap in r²SCAN is typically 20 to 40% too narrow, by our tests, and can be under half the real one."]}, "run_times": {"this_property": ["r²SCAN+SOC single point with band energies (8 atoms, 100 k-points, with a search for the band edges over many further k-points): 12 s on 16 vCPUs (Intel Xeon)."]}}